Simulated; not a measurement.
{"formula": "NiSe", "space_group": "R-3m", "property": "orbital make-up of the electronic states", "method": {"name": "r²SCAN+rVV10, with Löwdin's projections of the states", "program": "our DFT code", "known_error": "In our tests on 61 crystals, our DFT code and VASP agreed within 0.05 eV on a centre and 1 point on a share nine times in ten, but another choice of orbitals often changes a share by 10 to 60% of itself, and typically moves a centre by 0.1 eV, or by 0.3 for an early metal's d and 0.7 for a metal's p."}, "notes": ["Our DFT code projects the states on free atoms' orbitals, made orthogonal by Löwdin's method, and our own script averages over energy, so counts and shares are approximate.", "A shell's centre is the mean energy of the middle 80% of its filled states, over all its element's atoms, and its marks are the means around their 10% and 90% points. Its count includes its share of the bonds, so a formally empty shell has one too.", "Energies are from the Fermi level, and states are counted down to −12 eV, or −17 for Se 4p. A shell may have gaps between its marks, so its centre is a mean and needn't be a level. Weight in a distant band can pull a mark far out, and the centre too.", "Densities of states are of both spins, and are converged to about 5%, except beside narrow peaks and in dips. Those at the Fermi level are averaged over about 0.1 eV, so beside a steep edge they take in its tail.", "The rest of the states lies in shells that aren't named, such as most elements' outer s, or in no orbital, as between the atoms. Most metals' empty p shells aren't projected on, so their neighbours' counts and shares take in part of that weight.", "These states are calculated without spin–orbit coupling, which would split Se 4p."], "structure": {"cell": {"a": 3.672, "c": 18.203}, "sites": [["Ni", "6c", 0, 0, 0.1269], ["Se", "6c", 0, 0, 0.2555]], "relaxed_in": "r²SCAN+rVV10", "starting_structure": "a calculated one from the Alexandria database"}, "values": {"filled_shells": {"Ni 3d": {"electrons_per_atom": 8.8, "centre_eV": -2.18, "lower_mark_eV": -4.3, "upper_mark_eV": -0.7}, "Se 4p": {"electrons_per_atom": 4.4, "centre_eV": -4.26, "lower_mark_eV": -6.1, "upper_mark_eV": -1.0}}, "states_at_the_fermi_level_per_eV_per_atom": 0.74, "mean_states_per_eV_per_atom_in_ranges_from_the_fermi_level": {"−1.5 to 0 eV": 1.06, "−0.3 to 0 eV": 0.75, "0 to 0.3 eV": 0.67, "0 to 1.5 eV": 0.65}, "shares_at_the_fermi_level_percent": {"Ni 3d": 54, "Se 4p": 40, "the rest": 6}, "states_at_the_fermi_level_per_eV_per_atom_of_its_element": {"Ni 3d": 0.8, "Se 4p": 0.59}}, "ground_state": {"method": "r²SCAN+rVV10", "program": "our DFT code", "energy_above_hull_meV_per_atom": 65, "magnetic_order": "none"}, "notes_on_the_results": {"notes": ["Within 1.5 eV of the Fermi level the density of states, per eV and atom and averaged over about 0.1 eV, is highest (2.51) at the lower end of that range. Within 1.5 eV of the Fermi level it is lowest (0.20) at the upper end of that range.", "The remaining notes are on the crystal's structure and ground state.", "The crystal lies 65 meV per atom above another structure of this formula, a measured one (COD 1538817) in space group P6_3/mmc."]}, "run_times": {"this_property": ["Our DFT code, r²SCAN+rVV10 single point with density of states (4 atoms, 11×11×11 k-mesh, 21×21×21 k-mesh for the density of states): 15 s on 16 vCPUs (AMD EPYC)."]}}